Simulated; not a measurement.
{"property": "core-level binding energies and their shifts (XPS)", "surface": "amorphous SiO₂ with 2.1 OSiMe₃ and 2.1 OH per nm²", "species": "benzaldehyde (benzaldehyde), after a reaction on the surface. It has become C8H9O (with CH3 from the slab, bonded to the surface's Si). Within the slab 1 Si–C bond opened.", "structure_from": "r²SCAN+rVV10 in our DFT code relaxed it, after a search with a learned potential. That search was for the whole adsorbate and met this product on the way, so other products may lie lower, and the barrier to it wasn't calculated. In that functional it lies at -1.85 eV from the clean slab and the free adsorbate.", "series": ["Core levels of the products of the adsorption of aldehydes and ketones on amorphous SiO₂ with 2.1 OSiMe₃ and 2.1 OH per nm², changing the groups on the carbonyl", "Core levels of the products of the adsorption of substituted benzenes on amorphous SiO₂ with 2.1 OSiMe₃ and 2.1 OH per nm², changing the substituent", "Core levels of the products of the adsorption of benzaldehyde on amorphous SiO₂, changing how the surface is ended"], "slab": "The slab was cut from a glass that the learned potential PET-MAD-S 1.6 quenched from the melt, and that r²SCAN+rVV10 relaxed to zero stress. Its lower part is held, and the cut bonds there are capped with H or OH. That potential chose which silanols to condense, and annealed the top, and r²SCAN+rVV10 then chose among several forms. SiMe₃ took the place of H in half of the silanols. Here its cell has 61 O, 32 Si, 42 H and 16 C in all, on 1.45 nm², which makes 0.69 of the added species per nm². This is one patch of 1.5 nm² of one glass, whose sites differ from each other and from other patches'. It has strained small rings, and hollows about 5 Å deep. The clean face is metastable, as a rearranged form of a slab of 137 atoms lies about 0.1 eV lower in r²SCAN+rVV10.", "definition": "A binding energy is the energy that takes one electron out of that atom's core shell, with the other electrons relaxed and the nuclei held, as in the main line of an X-ray photoelectron spectrum (XPS). It counts from the clean face's vacuum level, with the substrate's own lines held where they are on the clean face, as spectra are aligned in practice. A measured spectrum counts from the sample's Fermi level, and so lies several eV lower, so it's the distances between the lines here, the substrate's included, that compare with one. A shift is this line less the other, so that a positive one is a higher binding energy. Its initial-state part is the change in the depth of the shell's Kohn–Sham level without a hole, and its final-state part is the rest, which is negative where the hole is better screened. Satellites, multiplets and vibrations are left out.", "method": "Plane-wave PAW DFT in VASP 6.6.1, in r²SCAN, HSE06 and PBEsol, all on that one structure, with a cutoff of 450 eV, real-space projectors, Gaussian smearing of 0.05 eV, the Γ point, and the Coulomb kernel cut off across the vacuum. The PAW files are O, Si_GW, H and C. Each energy is the difference of two self-consistent total energies, with and without the hole (ΔSCF). The hole is spherical and has no spin, and the rest of the core is frozen. The runs have no spin. The electron leaves the slab. Our own classical correction turns the thin slab, with a hole in every cell, into a thick solid with one hole. It treats the hole as a charge in a layered dielectric (after Komsa and Pasquarello, Phys. Rev. Lett. 110, 095505, 2013), whose permittivity is the slab's own answer to a field in r²SCAN. With a hole the bands' fillings are held, with few or no empty bands, so VASP's warnings of too few bands and of their order are expected. The energy is minimised until a step gains under 3 meV, or for at most 16 steps (twice, if those still gain over 30), in PBEsol from the ground state's orbitals, and then in each other functional from the last one's. That aims at the state which grows out of the ground state, though where the hole pulls an empty level down, electrons can drift into it. Charges are Bader's, from critic2, and count the hole's own. They're only a rough guide to a shift, since a hole makes its atom's basin swell, and the border between two atoms of one element moves easily. So a species' gain of Bader electrons overstates what the hole draws from the slab, most of all where its atom is bonded to the surface. A bond here is a distance within about 0.4 Å of the sum of two covalent radii.", "scale": "The calculation gives only differences, so each functional is made to match one measured line of each element, which no shift depends on: O 1s at 539.9 eV in H2O gas (as given by Ozaki et al., 2016); C 1s at 290.84 eV in CH4 gas (as given by Wang and Chong, 2025); Si 2p3/2 at 107.1 eV in SiH4 gas (our estimate from the 107.3 eV that Ozaki et al., 2016 give for Si 2p, which we take for the doublet's centre).", "known_errors": "Our lab check was on OH, water and small molecules on oxides, half of them on TiO₂. r²SCAN missed 14 measured shifts between two lines of one element in one sample by 0.30 eV on average, or 11% of their mean size (HSE06 by 0.31 eV and PBEsol by 0.29 eV), and by 1.1 at most, and had the right sign in 14 of the 14 of 0.2 eV or more. It missed 4 distances between lines of unlike elements by 0.34 eV on average, or 0.16% (HSE06 by 0.26 eV and PBEsol by 0.53 eV), and by 0.5 at most. That met our own marks. It had no case like this one, with such a species on this sort of substrate, so these values' errors may be larger. On the molecules by which we chose the PAW files, r²SCAN's shifts differed on average from those of all-electron PySCF, whose whole core relaxes, by 0.03 eV for O (2%; 8 molecules; 0.05 eV in the final-state part alone), 0.05 eV for C (1%; 10 molecules; 0.03 eV in the final-state part alone) and 0.18 eV for Si (7%; 6 molecules; 0.11 eV in the final-state part alone). In tests on a few insulators and semiconductors, a line moved by 0.03 eV on average and 0.16 at most with the holes twice as far apart, at the same coverage (21 holes, in PBEsol); by 0.03 eV on average and 0.10 at most with a thicker slab (9 holes, in PBEsol); by 0.01 eV on average and 0.08 at most with a finer k-mesh (15 holes, in PBEsol); by 0.03 eV on average and 0.13 at most with a cutoff of 600 eV and exact projectors (9 holes, in r²SCAN). Between our thin slabs of one compound, the distance of the substrate's own lines from each other varies by up to about 0.4 eV (0.7 in SrTiO₃). No shift of a surface species from a free molecule was checked against measurements, and such a one also has the error of the face's vacuum level. The lines are for this coverage, and include the field of the species in the other cells. In three PBEsol tests outside metals, a quarter of the coverage moved a line by 0.14 to 0.37 eV, or 14 to 27% of the species' change to the vacuum level. A line also depends on its structure: bonds 0.02 Å shorter moved one molecule's Hf 4f by 0.22 eV.", "substrate": {"about": "Its own lines are of a hole on one atom near the clean slab's middle, which is only 7 Å under its outermost atoms, moved by their initial-state shifts to the mean of that element's atoms there.", "binding_energy_eV": {"Si 2p3/2": {"r²SCAN": 108.38, "HSE06": 108.42, "PBEsol": 108.13}, "O 1s": {"r²SCAN": 537.58, "HSE06": 537.54, "PBEsol": 537.54}}, "standard_deviation_of_those_atoms'_levels_in_r²SCAN_eV": {"Si": 0.18, "O": 0.16}, "electronic_permittivity_in_the_slab's_middle_in_r²SCAN": 2.3, "change_of_the_vacuum_level_from_the_clean_face's_in_r²SCAN_eV": -0.01}, "lines": [{"line": "O 1s", "atom": "O1", "which_is": "O in C7H6O, bonded to C, and to Si of the surface", "atoms_like_it_with_itself": 1, "bond_lengths_ang": {"C": [1.43], "surface Si": [1.63]}, "height_over_the_clean_face's_outermost_heavy_atom_ang": -1.0, "binding_energy_eV": {"r²SCAN": 536.78, "HSE06": 536.76, "PBEsol": 536.84}, "shifts": [{"from": "the substrate's own line", "eV": {"r²SCAN": -0.8, "HSE06": -0.78, "PBEsol": -0.7}, "initial-state_part_in_r²SCAN_eV": -0.65, "final-state_part_in_r²SCAN_eV": -0.15}, {"from": "free benzaldehyde's O bonded to C", "eV": {"r²SCAN": -0.62, "HSE06": -0.64, "PBEsol": -0.65}, "initial-state_part_in_r²SCAN_eV": -0.13, "final-state_part_in_r²SCAN_eV": -0.49}], "in_r²SCAN": {"bader_charge_without_and_with_the_hole_e": [-1.39, -0.79], "species'_gain_of_bader_electrons_with_the_hole": 0.33, "correction_for_the_hole's_images_already_included_eV": 2.48}}, {"line": "C 1s", "atom": "C2", "which_is": "C in C7H6O, bonded to H, O and C, and to C of the surface", "atoms_like_it_with_itself": 1, "bond_lengths_ang": {"H": [1.1], "O": [1.43], "C": [1.51], "surface C": [1.52]}, "height_over_the_clean_face's_outermost_heavy_atom_ang": 0.2, "binding_energy_eV": {"r²SCAN": 291.46, "HSE06": 291.53, "PBEsol": 291.44}, "shifts": [{"from": "free benzaldehyde's C bonded to H, O and C", "eV": {"r²SCAN": -1.58, "HSE06": -1.71, "PBEsol": -1.54}, "initial-state_part_in_r²SCAN_eV": -0.69, "final-state_part_in_r²SCAN_eV": -0.89}], "in_r²SCAN": {"bader_charge_without_and_with_the_hole_e": [0.54, -0.55], "species'_gain_of_bader_electrons_with_the_hole": 0.62, "correction_for_the_hole's_images_already_included_eV": 2.55}}, {"line": "C 1s", "atom": "C3", "which_is": "C in C7H6O, bonded to H and 2 C", "atoms_like_it_with_itself": 5, "bond_lengths_ang": {"H": [1.08], "C": [1.39, 1.39]}, "height_over_the_clean_face's_outermost_heavy_atom_ang": 0.0, "binding_energy_eV": {"r²SCAN": 289.26, "HSE06": 289.3, "PBEsol": 289.3}, "shifts": [{"from": "free benzaldehyde's C bonded to H and 2 C (the mean of 5 such atoms, at 290.73 eV in r²SCAN, which lie from 290.63 to 290.79)", "eV": {"r²SCAN": -1.48, "HSE06": -1.47, "PBEsol": -1.52}, "initial-state_part_in_r²SCAN_eV": -0.79, "final-state_part_in_r²SCAN_eV": -0.69}], "in_r²SCAN": {"bader_charge_without_and_with_the_hole_e": [0.04, -1.25], "species'_gain_of_bader_electrons_with_the_hole": 0.14, "range_of_the_like_atoms'_initial-state_shifts_from_this_one_eV": [-0.07, 0.1], "correction_for_the_hole's_images_already_included_eV": 2.54}}, {"line": "C 1s", "atom": "C4", "which_is": "C in C7H6O, bonded to 3 C", "atoms_like_it_with_itself": 1, "bond_lengths_ang": {"C": [1.39, 1.39, 1.51]}, "height_over_the_clean_face's_outermost_heavy_atom_ang": 0.1, "binding_energy_eV": {"r²SCAN": 289.39, "HSE06": 289.44, "PBEsol": 289.47}, "shifts": [{"from": "free benzaldehyde's C bonded to 3 C", "eV": {"r²SCAN": -1.4, "HSE06": -1.4, "PBEsol": -1.42}, "initial-state_part_in_r²SCAN_eV": -0.55, "final-state_part_in_r²SCAN_eV": -0.85}], "in_r²SCAN": {"bader_charge_without_and_with_the_hole_e": [-0.06, -1.23], "species'_gain_of_bader_electrons_with_the_hole": 0.19, "correction_for_the_hole's_images_already_included_eV": 2.55}}, {"line": "Si 2p3/2", "atom": "Si5", "which_is": "surface Si bonded to O and 2 C, and to O of the species", "atoms_like_it_with_itself": 1, "bond_lengths_ang": {"O": [1.69], "C": [1.85, 1.85], "species O": [1.63]}, "height_over_the_clean_face's_outermost_heavy_atom_ang": -1.9, "binding_energy_eV": {"r²SCAN": 106.48, "HSE06": 106.52, "PBEsol": 106.37}, "shifts": [{"from": "the substrate's own line", "eV": {"r²SCAN": -1.91, "HSE06": -1.91, "PBEsol": -1.76}, "initial-state_part_in_r²SCAN_eV": -1.61, "final-state_part_in_r²SCAN_eV": -0.3}], "in_r²SCAN": {"bader_charge_without_and_with_the_hole_e": [2.99, 2.6], "correction_for_the_hole's_images_already_included_eV": 2.42}}, {"line": "C 1s", "atom": "C6", "which_is": "surface C bonded to 3 H, and to C of the species", "atoms_like_it_with_itself": 1, "bond_lengths_ang": {"H": [1.09, 1.09, 1.09], "species C": [1.52]}, "height_over_the_clean_face's_outermost_heavy_atom_ang": 1.2, "binding_energy_eV": {"r²SCAN": 289.77, "HSE06": 289.78, "PBEsol": 289.75}, "in_r²SCAN": {"bader_charge_without_and_with_the_hole_e": [0.01, -1.12], "correction_for_the_hole's_images_already_included_eV": 2.64}}], "agreement_of_the_functionals": {"shifts_whose_sign_they_agree_on": 6, "shifts_whose_sign_they_disagree_on": 0, "their_mean_span": "0.09 eV, or 7% of the shifts' mean size"}, "clean_face's_top_atoms'_binding_energies_in_r²SCAN_eV": ["C bonded to 3 H and Si, 0.3 Å deep: 289.12", "Si bonded to O and 3 C, 1.4 Å deep: 105.89", "O bonded to H and Si, 3.2 Å deep: 537.10", "O bonded to H and Si, 3.8 Å deep: 538.13", "O bonded to 2 Si, 4.9 Å deep: 537.47", "Si bonded to 4 O, 3.9 Å deep: 107.62", "Si bonded to 4 O, 4.1 Å deep: 108.18"], "structure": {"about": "In Å, with z along the outward normal. The atoms with lines are numbered, and the rest of the species and the slab's nearest atoms follow.", "cell_ang": [[12.048, 0.0, 0.0], [-0.184, 12.041, 0.0], [0.0, 0.0, 25.0]], "atoms": ["O1 0.00 0.00 0.00", "C2 0.49 -0.44 1.27", "C3 2.23 -4.37 1.01", "C4 1.12 -1.80 1.15", "Si5 0.68 1.19 -0.89", "C6 -0.67 -0.43 2.25", "C 2.29 -2.11 1.83", "C 2.85 -3.38 1.76", "C 1.05 -4.07 0.32", "C 0.50 -2.80 0.39", "H 1.26 0.26 1.63", "H 2.79 -1.33 2.42", "H 3.77 -3.60 2.29", "H 2.66 -5.36 0.93", "H 0.57 -4.83 -0.28", "H -0.40 -2.56 -0.16", "H -1.09 0.58 2.33", "H -1.45 -1.10 1.89", "H -0.35 -0.77 3.23", "O 2.19 0.68 -1.45", "C 1.03 2.69 0.13", "C -0.41 1.49 -2.35", "H 0.13 2.99 0.69", "H 1.83 2.52 0.85", "H 0.06 2.16 -3.06", "H -0.64 0.55 -2.86", "H 1.33 3.54 -0.49", "H -1.36 1.94 -2.04", "H 4.90 -1.10 0.96", "O -0.04 -3.55 -2.64", "H 3.04 2.14 -1.81", "H -3.04 -1.55 -0.15", "H 6.05 -1.94 2.01", "H -3.16 -3.09 -1.01", "H 5.81 -4.45 0.37", "Si 2.52 -0.28 -2.71", "H 2.45 -6.01 -2.37", "H 4.65 -3.68 -0.70", "H -3.34 -3.04 0.74", "C -3.57 -2.50 -0.18"]}, "run_times": ["the ground state of a slab in VASP, in PBEsol and then r²SCAN and then HSE06, with its answer to a field (151 atoms): 1,324 s on 16 vCPUs (AMD EPYC).", "a core hole of a slab in VASP, in PBEsol and then r²SCAN and then HSE06, 6 runs (151 atoms): 522 to 992 s each on 16 vCPUs (AMD EPYC, Intel Xeon)."]}